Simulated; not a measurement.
{"formula": "Au4GaAl", "space_group": "P4/mmm", "property": "Bader charges", "method": {"name": "r²SCAN, with Bader's analysis of the density", "program": "our DFT code", "known_error": "In our tests on over 100 crystals, our DFT code's and VASP's mean charges of an element differed by 0.01 e in the median, and by about 0.3 e at most, in perchlorates, where our DFT code's match a calculation with all the electrons."}, "notes": ["Sites are numbered by element in the order of the structure's list, and are given only where an element's atoms differ by 0.05 e or more.", "A Bader charge is not an oxidation state: in a salt it's usually smaller, and in an alloy it also counts how the atoms share the space.", "Our own script averages the atoms' charges, and gives any maximum of the density on a bond between two like atoms of a non-metal or metalloid to those atoms.", "Electrons between the atoms, as in an electride, count as an atom's unless the density has a maximum there.", "The values leave out spin–orbit coupling."], "structure": {"cell": {"a": 3.401, "c": 8.696}, "sites": [["Au", "2g", 0, 0, 0.3437], ["Au", "2h", 0.5, 0.5, 0.1618], ["Ga", "1a", 0, 0, 0], ["Al", "1d", 0.5, 0.5, 0.5]], "relaxed_in": "r²SCAN", "starting_structure": "a calculated one from the Alexandria database"}, "values": {"mean_charges_e": {"Au": -0.65, "Ga": 0.72, "Al": 1.89}, "charges_of_unlike_sites_e": {"Au1": -0.85, "Au2": -0.45}, "mean_basin_volumes_Å3": {"Au": 20.3, "Ga": 12.6, "Al": 7.0}}, "ground_state": {"method": "r²SCAN", "program": "our DFT code", "energy_above_hull_meV_per_atom": 59, "magnetic_order": "none"}, "run_times": {"this_property": ["Our DFT code, r²SCAN single point with Bader charges (6 atoms, 800 k-points): 17 s on 4 vCPUs (AMD EPYC)."]}}